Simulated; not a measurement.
{"formula": "RbPuAu2Sb2", "space_group": "P-3m1", "property": "electric field gradients and quadrupole couplings", "method": {"name": "r²SCAN+rVV10", "program": "dft", "known_error": "These runs use the DFT code's usual PAW data, as the ground state did."}, "notes": ["The gradients are for atoms at rest. Vzz is the tensor's principal value of largest size. A coupling is the size of eQVzz/h, for the isotope's tabulated quadrupole moment Q (Stone, IAEA, INDC(NDS)-0833, 2021).", "Spin–orbit coupling is left out, which can move the gradients at and beside Pu, Au and Sb. In our tests it moved some heavy elements' by next to nothing, and Bi's in Bi₂Se₃ by over half.", "The gradients are those of the magnetic state, whose order, uneven filling of the orbitals or slight distortion can give a site a gradient or an asymmetry that the structure's symmetry forbids. Where it makes a site's atoms differ, the largest is given. An NQR line leaves out the hyperfine field of that order, which would split it.", "The remaining notes are on the crystal's structure and ground state.", "A partly filled 5f shell has several states in r²SCAN, and a calculation can end in one that is up to 0.1 eV per atom above the lowest, with another gap and another ranking of the magnetic orders. In our tests, r²SCAN's volumes for metals with moments on plutonium ran from 6% too small to 10% too large.", "The ground state's moments on plutonium are the spins alone, without the orbital moments that spin–orbit coupling brings. The real moments on plutonium, and their order, may be quite different, and in many such metals they vanish.", "DFT can miss strong correlation in the 5f bands of plutonium, so the real states at the Fermi level may be quite different.", "r²SCAN+rVV10 can give a metal moments that are too large, or that the real one lacks, and can choose the wrong order."], "caution": "Some of these results are doubtful; see the notes after them.", "structure": {"cell": {"a": 4.641, "c": 9.399}, "sites": [["Rb", "1a", 0, 0, 0], ["Pu", "1b", 0, 0, 0.5], ["Au", "2d", "1/3", "2/3", 0.3152], ["Sb", "2d", "1/3", "2/3", 0.7243]], "relaxed_in": "r²SCAN+rVV10", "starting_structure": "a calculated one from the Alexandria database"}, "values": {"sites": {"Rb": {"Vzz_1e21_V_per_m2": -1.66, "asymmetry": 0.07, "isotope": "87Rb", "quadrupole_coupling_size_MHz": 5.36, "highest_NQR_line_MHz": 2.68}, "Pu": {"Vzz_1e21_V_per_m2": null}, "Au": {"Vzz_1e21_V_per_m2": 37.2, "asymmetry": 0.02, "Vzz_axis": "along c", "isotope": "197Au", "quadrupole_coupling_size_MHz": 492, "highest_NQR_line_MHz": 246}, "Sb": {"Vzz_1e21_V_per_m2": -24.6, "asymmetry": 0.05, "isotope": "121Sb", "quadrupole_coupling_size_MHz": 323, "highest_NQR_line_MHz": 96.8}}}, "ground_state": {"method": "r²SCAN+rVV10", "program": "dft", "energy_above_hull_meV_per_atom": 0, "magnetic_order": "antiferromagnetic"}, "notes_on_the_results": {"notes": ["In 10²¹ V/m², Vzz comes out as +22.8 (asymmetry 0.72) at Pu. That isn't given as a value, since the f shell may be partly filled, and this calculation can't be relied on for which of its orbitals are filled.", "The gradient at Au is less sure than the known error says. Those of linear gold(I) were 11 to 38% too small, and those of square-planar gold(III) up to 1.9 mm/s off, most of all where the measured one is near zero.", "At Rb and Sb, a coarser mesh of k-points may change the gradient by up to a quarter, or by 0.04 × 10²¹ V/m² where it is small.", "The remaining notes are on the crystal's structure and ground state.", "The ground state's bands, in r²SCAN+rVV10, touch or overlap only slightly, and that functional can close a real gap."]}, "run_times": {"this_property": ["r²SCAN+rVV10 single point with electric field gradients, with its SCF unconverged, 3 runs (12 atoms, 588 k-points, spin-polarised): 5.4 to 13 min each on 16 vCPUs (Intel Xeon), summing to 27 min.", "r²SCAN+rVV10 search for the lowest filling of the orbitals with electric field gradients (12 atoms, 588 k-points, spin-polarised): 13 min on 16 vCPUs (Intel Xeon).", "r²SCAN+rVV10 single point with electric field gradients on a coarser k-mesh as a check, 3 runs (12 atoms, 288 k-points, spin-polarised): 81 s to 2.9 min each on 16 vCPUs (Intel Xeon), summing to 6.2 min.", "r²SCAN+rVV10 search for the lowest filling of the orbitals with electric field gradients on a coarser k-mesh as a check (12 atoms, 288 k-points, spin-polarised): 7.1 min on 16 vCPUs (Intel Xeon).", "Together these used 14 vCPU-hours."]}}